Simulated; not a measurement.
{"formula": "TlH3Cl6", "space_group": "R3m", "property": "spin–orbit splittings at the band edges", "method": {"name": "r²SCAN with spin–orbit coupling", "program": "dft", "known_error": "In our tests on 11 semiconductors with no atom heavier than tellurium, r²SCAN's split-off energies were typically 5% under the measured ones (in Carrier and Wei, arXiv:cond-mat/0403409), while its gaps are usually too narrow, and its spin splittings have had only one test against measurement (Sakano et al., arXiv:1205.3005)."}, "notes": ["The bands, and so the gap, were made self-consistent with spin–orbit coupling, with no atom moved.", "Coordinates of k are in the reciprocal axes of the conventional cell.", "The remaining notes are on the crystal's structure and ground state.", "The gap of a halide in r²SCAN+rVV10 is typically 25 to 35% too narrow, by our tests."], "values": {"r²SCAN_gap_without_the_coupling_eV": 2.12, "r²SCAN_gap_with_the_coupling_eV": 2.12, "valence_top_at": "near k = (0, 0.01, 0.02)", "conduction_bottom_at": "near k = (0, 0.05, 0.5)", "valence_spin_splitting_meV": 2, "valence_spin_splitting_coefficient_α_eV_Å": "under 0.05", "conduction_spin_splitting_meV": 0}, "structure": {"cell": {"a": 15.97, "c": 3.551}, "sites": [["Tl", "3a", 0, 0, 0], ["H", "9b", 0.1682, 0.8318, 0.4777], ["Cl", "9b", 0.0704, 0.9296, 0.4992], ["Cl", "9b", 0.1958, 0.8042, 0.7696]], "relaxed_in": "r²SCAN+rVV10", "starting_structure": "a calculated one from the Alexandria database"}, "ground_state": {"method": "r²SCAN+rVV10", "program": "dft", "energy_above_hull_meV_per_atom": 81, "magnetic_order": "none"}, "notes_on_the_results": {"notes": ["Without the coupling, neither edge is a threefold level that lies clear of the other bands, so no split-off energy is given.", "Spins at the valence edge: the band's two branches lie 2.0 meV apart. The edge lies 0.030 Å⁻¹ from Γ, where time reversal makes them meet, and under 1 meV higher than the band there. Near Γ they have no splitting that is linear in k, or one with a coefficient under 0.05 eV Å. The fit gives about 0.035, which is too small to be resolved here.", "Spins at the conduction edge: the band's two branches lie within 1 meV of each other. The edge is a valley away from the k-points at which time reversal makes them meet, so it has no linear coefficient."]}, "run_times": {"this_property": ["r²SCAN single point, 2 runs (10 atoms): 13 s (63 k-points) and 23 s (189 k-points) on 4 vCPUs (Intel Xeon).", "r²SCAN single point with band energies, 2 runs (10 atoms, 63 k-points): 15 s (bands at 13 k-points) and 17 s (bands at 39 k-points) on 4 vCPUs (Intel Xeon).", "r²SCAN+SOC single point with band energies (10 atoms, 63 k-points, with a search for the band edges over many further k-points): 27 s on 16 vCPUs (Intel Xeon).", "Together these used 12 vCPU-minutes."]}}